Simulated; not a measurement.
{"formula": "Sc3Ni2Ir", "space_group": "P-3m1", "property": "Bader charges", "method": {"name": "r²SCAN, with Bader's analysis of the density", "program": "our DFT code", "known_error": "In our tests on over 100 crystals, our DFT code's and VASP's mean charges of an element differed by 0.01 e in the median, and by about 0.3 e at most, in perchlorates, where our DFT code's match a calculation with all the electrons."}, "notes": ["Sites are numbered by element in the order of the structure's list, and are given only where an element's atoms differ by 0.05 e or more.", "A Bader charge is not an oxidation state: in a salt it's usually smaller, and in an alloy it also counts how the atoms share the space.", "Our own script averages the atoms' charges, and gives any maximum of the density on a bond between two like atoms of a non-metal or metalloid to those atoms.", "Electrons between the atoms, as in an electride, count as an atom's unless the density has a maximum there.", "The values leave out spin–orbit coupling."], "caution": "The crystal's structure or ground state is in some doubt; see the notes after the results.", "structure": {"cell": {"a": 4.488, "c": 11.012}, "sites": [["Sc", "2c", 0, 0, 0.2472], ["Sc", "2d", "1/3", "2/3", 0.0815], ["Sc", "2d", "1/3", "2/3", 0.5838], ["Ni", "1a", 0, 0, 0], ["Ni", "1b", 0, 0, 0.5], ["Ni", "2d", "1/3", "2/3", 0.8328], ["Ir", "2d", "1/3", "2/3", 0.3325]], "relaxed_in": "r²SCAN", "starting_structure": "a calculated one from the Alexandria database"}, "values": {"mean_charges_e": {"Sc": 1.54, "Ni": -1.2, "Ir": -2.22}, "charges_of_unlike_sites_e": {"Sc1": 1.55, "Sc2": 1.51, "Sc3": 1.56, "Ni1": -1.47, "Ni2": -0.91, "Ni3": -1.21}, "mean_basin_volumes_Å3": {"Sc": 10.4, "Ni": 19.1, "Ir": 26.8}}, "ground_state": {"method": "r²SCAN", "program": "our DFT code", "energy_above_hull_meV_per_atom": 3, "magnetic_order": "ferrimagnetic"}, "notes_on_the_results": {"notes": ["The remaining notes are on the crystal's structure and ground state.", "DFT often gives a metal weak moments that the real one lacks, so this one's may not be real."]}, "run_times": {"this_property": ["Our DFT code, r²SCAN single point with Bader charges (12 atoms, 605 k-points, spin-polarised): 54 s on 16 vCPUs (AMD EPYC)."]}}